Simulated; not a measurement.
{"formula": "LiScAs2O7", "space_group": "C2", "property": "Bader charges", "method": {"name": "r²SCAN, with Bader's analysis of the density", "program": "our DFT code", "known_error": "In our tests on over 100 crystals, our DFT code's and VASP's mean charges of an element differed by 0.01 e in the median, and by about 0.3 e at most, in perchlorates, where our DFT code's match a calculation with all the electrons."}, "notes": ["A Bader charge is not an oxidation state: in a salt it's usually smaller, and in an alloy it also counts how the atoms share the space.", "Our own script averages the atoms' charges, and gives any maximum of the density on a bond between two like atoms of a non-metal or metalloid to those atoms.", "The remaining notes are on the crystal's structure and ground state.", "The gap in r²SCAN is typically 20 to 30% too narrow, by our tests."], "values": {"mean_charges_e": {"Li": 0.93, "Sc": 2.19, "As": 2.89, "O": -1.27}, "mean_basin_volumes_Å3": {"Li": 3.7, "Sc": 8.3, "As": 7.4, "O": 15.7}}, "structure": {"cell": {"a": 6.794, "b": 8.557, "c": 4.857, "beta": 103.97}, "sites": [["Li", "2a", 0, 0, 0], ["Sc", "2a", 0, 0.3798, 0], ["As", "4c", 0.2161, 0.7141, 0.409], ["O", "2b", 0, 0.7861, 0.5], ["O", "4c", 0.1116, 0.1957, 0.2814], ["O", "4c", 0.1755, 0.5415, 0.2506], ["O", "4c", 0.2475, 0.857, 0.1872]], "relaxed_in": "r²SCAN", "starting_structure": "a calculated one from the Materials Project"}, "ground_state": {"method": "r²SCAN", "program": "our DFT code", "energy_above_hull_meV_per_atom": 0, "magnetic_order": "none"}, "run_times": {"this_property": ["Our DFT code, r²SCAN single point with Bader charges (11 atoms, 288 k-points): 27 s on 4 vCPUs (AMD EPYC)."]}}